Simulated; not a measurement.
{"formula": "RbCrP2O7", "space_group": "P2_1/c", "property": "Bader charges", "method": {"name": "r²SCAN+U (U = 1 eV on Cr), with Bader's analysis of the density", "program": "our DFT code", "known_error": "In our tests on over 100 crystals, our DFT code's and VASP's mean charges of an element differed by 0.01 e in the median, and by about 0.3 e at most, in perchlorates, where our DFT code's match a calculation with all the electrons."}, "notes": ["Sites are numbered by element in the order of the structure's list, and are given only where an element's atoms differ by 0.05 e or more.", "A Bader charge is not an oxidation state: in a salt it's usually smaller, and in an alloy it also counts how the atoms share the space.", "Our own script averages the atoms' charges, and gives any maximum of the density on a bond between two like atoms of a non-metal or metalloid to those atoms.", "The remaining notes are on the crystal's structure and ground state.", "In our tests on oxides, the gap in r²SCAN with a U missed measured ones by 0.5 eV on average, and was about as often too wide as too narrow.", "r²SCAN+U can choose the wrong magnetic order, or give one to a crystal that really has none."], "structure": {"cell": {"a": 7.485, "b": 9.921, "c": 8.255, "beta": 106}, "sites": [["Rb", "4e", 0.185, 0.1864, 0.0506], ["Cr", "4e", 0.2373, 0.6005, 0.2608], ["P", "4e", 0.1309, 0.5964, 0.8327], ["P", "4e", 0.4339, 0.6328, 0.6887], ["O", "4e", 0.009, 0.5014, 0.2747], ["O", "4e", 0.0866, 0.7372, 0.758], ["O", "4e", 0.1454, 0.5898, 0.0166], ["O", "4e", 0.3189, 0.6037, 0.5111], ["O", "4e", 0.3299, 0.5537, 0.8089], ["O", "4e", 0.3706, 0.0757, 0.7663], ["O", "4e", 0.4439, 0.7188, 0.2402]], "relaxed_in": "r²SCAN+U (U = 1 eV on Cr)", "starting_structure": "a measured one from the Crystallography Open Database"}, "values": {"mean_charges_e": {"Rb": 0.9, "Cr": 2.03, "P": 3.88, "O": -1.53}, "charges_of_unlike_sites_e": {"O1": -1.51, "O2": -1.51, "O3": -1.52, "O4": -1.53, "O5": -1.6, "O6": -1.52, "O7": -1.5}, "mean_basin_volumes_Å3": {"Rb": 25.1, "Cr": 7.7, "P": 2.8, "O": 15.2}}, "ground_state": {"method": "r²SCAN+U", "program": "our DFT code", "energy_above_hull_meV_per_atom": 0, "magnetic_order": "antiferromagnetic"}, "run_times": {"this_property": ["Our DFT code, r²SCAN+U single point with Bader charges (44 atoms, 72 k-points, spin-polarised): 2.3 min on 16 vCPUs (AMD EPYC)."]}}